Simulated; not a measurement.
{"material": "amorphous SiO₂/largely crystalline HfO₂ with an oxide layer of 50% Ba and 50% Th", "family": "dipole layers between amorphous silica and largely crystalline hafnia", "design": {"dopant": "Ba", "codopant": "Th", "share": 50}, "added_cations_1e14_per_cm2": {"Ba": 3.63, "Th": 3.63}, "method": "Learned potentials made this structure. NEP89 quenched the two films, and PET-MAD relaxed them, and then, with every mass set to 25 u, melted the middle of the stack at 5000 K, held it at 3200 K for 4.5 ps, cooled it to 1400 K in 9 ps and then to 100 K, and relaxed it. r²SCAN at 500 eV (PAW, Γ point, dipole correction) then relaxed it for up to 12 steps, towards 0.12 eV/Å. Atoms tagged 0 stayed where the potentials put them, and those tagged 2 moved as one body. The undoped stacks' and crystalline oxides' values were calculated beforehand in the DFT code, with the same PAW files. A threshold shift is the vacuum step of a blank, which is the same stack with a layer of HfO₂, less this stack's.", "check_against_measurements": "This method missed its check: for six elements, differences between mean shifts were 0.32 V off, where 0.25 was allowed and predicting no change gives 0.44. That supports a large change's direction, and not its size. The other quantities are unchecked. No measured shift was compared for Ba. No measured shift was compared for Th.", "limits": "There is no silicon channel, gate metal or fixed charge, and the layer was put at the interface by hand. The potentials have no explicit long-range electrostatics. PET-MAD's energies favour large dipoles more than r²SCAN's do, so it probably exaggerates differences between layers. The slab's free faces can set its gap. The melt's height is fixed by an assumed volume for each oxide, which the added thickness mostly repeats.", "note": "This is one small glass. Its step scatters from glass to glass by 0.6 to 1.2 V, depending on the layer, so only the mean of many is a prediction. A state's shares are as the DFT code divides it among the atoms, and another division would give other shares.", "zero_of_the_shifts": "The blank only adds HfO₂ to HfO₂, which should shift nothing, yet its vacuum step lies 0.26 ± 0.05 V from that of the stack with no layer, for an unknown cause. So the zero of these shifts is unsure by about that much, and those from the blank were mostly more negative than the measured ones.", "threshold_shift_of_all_cells_V": {"mean": -1.018, "standard_error": 0.074, "cells": 128, "mean_from_the_stack_with_no_layer": -0.753}, "r2SCAN": {"vacuum_step_hafnia_less_silica_eV": -0.474, "slab_gap_eV": 3.938, "highest_filled_state_shares": {"O": 0.95, "Si": 0.0, "Hf": 0.04, "Th": 0.01, "Ba": 0.0}, "lowest_empty_state_shares": {"O": 0.42, "Si": 0.0, "Hf": 0.51, "Th": 0.07, "Ba": 0.0}, "threshold_shift_V": -0.697, "largest_force_left_eV_per_angstrom": 0.069, "dopants": {"Ba": {"effective_coordination_number": 5.77, "oxygen_bond_angstrom": 2.771, "share_of_its_oxygens_on_Si": 0.52, "share_of_its_oxygens_on_Hf": 0.52}, "Th": {"effective_coordination_number": 5.21, "oxygen_bond_angstrom": 2.322, "share_of_its_oxygens_on_Si": 0.23, "share_of_its_oxygens_on_Hf": 0.77}}, "Si_O_Si_bridges": 43, "oxygens_on_one_Si": 10, "O_O_bonds": 0}, "structure_from_the_learned_potentials": {"cell_angstrom": [10.5, 10.5, 30.0], "elements": "O O O O O Si Si O O O O O O O Si O O Si O O O Si Si Si Si O O Si O O O Si O Si O O O O O O O Si O O O Si O Si O O Si Si O O Si O Si O O Si Si O O O Si O Si O O Si O Si Hf Hf Hf Hf Hf O O O O Hf O O Hf O Hf Hf Hf O O O O Hf O Hf O O O O O O O O O O O O O O O Hf Hf O Hf O Hf O O O Hf O Hf O O O O Hf O Hf O Hf Hf Hf O O O O O O O O O Hf O Th O O Th Th Ba Th O O O Ba O O O O O Ba Ba O", "tags": "11101111001111100001111010001011000001101101100001000001001011000110000121212121212221212211122211122221221121121221221211112211111121221221221111111111111111111111", "positions_angstrom": [[3.413, 8.841, 12.975], [1.946, 8.068, 10.853], [2.161, 4.395, 10.096], [6.349, 4.383, 5.874], [6.938, 8.973, 9.393], [3.958, 7.24, 12.928], [2.814, 3.021, 10.655], [4.652, 7.136, 11.406], [3.03, 7.819, 6.226], [0.044, 4.913, 8.604], [0.094, 0.345, 9.99], [6.13, 5.03, 11.713], [7.892, 10.15, 11.667], [3.865, 3.63, 11.728], [2.413, 9.344, 11.849], [4.617, 9.996, 6.395], [5.6, 1.878, 5.88], [1.66, 4.864, 8.661], [2.139, 3.711, 7.628], [2.651, 6.361, 13.209], [7.391, 7.469, 11.515], [5.524, 3.5, 11.719], [2.475, 8.949, 9.516], [7.954, 4.515, 6.138], [6.101, 6.518, 11.029], [3.749, 8.804, 8.575], [10.024, 2.492, 7.56], [2.183, 3.877, 6.008], [5.983, 2.743, 10.347], [4.959, 3.397, 7.954], [1.112, 10.184, 12.387], [9.434, 3.327, 11.69], [3.728, 3.622, 5.578], [8.817, 10.15, 6.274], [9.662, 0.844, 5.543], [1.021, 2.878, 5.412], [1.15, 9.013, 8.573], [10.481, 4.435, 12.176], [6.32, 6.455, 9.412], [2.187, 6.271, 8.066], [8.08, 3.355, 12.531], [8.179, 2.086, 16.441], [5.723, 0.973, 8.353], [9.39, 8.558, 10.107], [2.934, 10.176, 10.536], [6.803, 7.678, 8.425], [1.872, 5.429, 5.599], [10.202, 9.527, 9.057], [5.679, 7.827, 7.256], [1.982, 1.391, 19.818], [5.149, 3.364, 6.326], [10.038, 2.383, 5.932], [9.385, 9.998, 7.776], [8.171, 4.303, 7.754], [5.798, 0.552, 6.771], [3.578, 2.092, 9.596], [9.48, 3.697, 8.502], [8.848, 3.365, 5.392], [9.888, 1.739, 12.158], [4.233, 8.568, 7.061], [7.864, 8.877, 10.742], [9.225, 3.238, 10.044], [7.244, 10.468, 6.391], [8.555, 5.945, 5.622], [9.135, 7.288, 6.341], [1.723, 2.088, 11.386], [5.102, 2.266, 9.077], [8.223, 7.359, 7.7], [0.26, 7.228, 6.519], [1.817, 6.752, 6.554], [8.934, 8.699, 5.54], [0.577, 0.919, 11.414], [0.89, 1.333, 24.172], [9.157, 6.918, 16.363], [3.484, 3.083, 23.087], [2.594, 8.404, 20.214], [8.733, 6.583, 23.064], [4.537, 8.22, 19.18], [2.368, 4.832, 22.791], [9.729, 5.914, 18.246], [7.613, 4.834, 22.779], [5.164, 4.933, 20.46], [4.855, 3.087, 24.56], [7.297, 10.078, 24.597], [6.149, 1.332, 24.183], [4.074, 2.008, 18.259], [3.485, 6.585, 23.084], [7.262, 2.319, 19.752], [8.731, 10.083, 23.063], [2.042, 3.081, 24.608], [8.821, 10.083, 21.025], [3.424, 6.436, 20.948], [7.049, 2.403, 15.35], [6.15, 4.833, 24.18], [10.1, 3.083, 24.539], [0.894, 4.831, 24.174], [4.492, 8.339, 15.999], [2.014, 5.169, 18.186], [4.014, 4.714, 15.95], [4.894, 1.339, 22.602], [4.895, 8.333, 22.6], [7.298, 6.583, 24.595], [2.04, 6.584, 24.6], [7.36, 6.328, 17.183], [7.614, 8.332, 22.776], [10.142, 1.336, 22.582], [8.86, 2.537, 20.856], [9.988, 0.448, 18.666], [10.142, 8.337, 22.584], [5.237, 7.001, 13.887], [7.612, 1.541, 17.88], [6.151, 8.331, 24.179], [0.211, 4.291, 17.365], [7.298, 3.084, 24.597], [0.894, 8.334, 24.171], [8.063, 7.272, 14.695], [3.483, 10.086, 23.083], [4.854, 10.086, 24.555], [0.063, 5.651, 15.68], [2.039, 10.084, 24.604], [7.884, 6.13, 19.128], [8.924, 6.63, 20.952], [4.019, 1.554, 20.208], [9.086, 3.382, 16.662], [10.101, 6.584, 24.538], [4.854, 6.585, 24.56], [3.243, 3.445, 20.913], [9.85, 8.396, 20.46], [3.739, 10.033, 20.955], [8.587, 9.95, 17.496], [6.302, 6.618, 20.418], [3.382, 3.731, 17.504], [8.731, 3.084, 23.064], [0.096, 1.156, 20.381], [2.366, 1.336, 22.789], [10.142, 4.832, 22.586], [0.958, 9.681, 20.592], [2.369, 8.337, 22.79], [4.892, 4.838, 22.601], [5.584, 2.939, 20.653], [10.098, 10.089, 24.537], [7.613, 1.333, 22.785], [0.28, 3.427, 19.255], [6.297, 8.436, 15.05], [0.987, 7.111, 20.378], [7.512, 1.207, 13.386], [7.119, 4.326, 19.373], [5.724, 2.629, 13.036], [1.335, 4.929, 20.482], [6.124, 8.957, 20.472], [10.324, 6.823, 12.705], [3.719, 7.024, 17.381], [6.311, 10.042, 14.003], [1.689, 3.053, 16.556], [8.959, 0.766, 15.847], [1.685, 0.332, 17.323], [8.244, 8.41, 19.082], [2.19, 8.411, 18.269], [4.516, 5.088, 18.61], [6.059, 0.579, 19.934], [6.983, 9.171, 16.749], [2.109, 4.092, 14.038], [6.506, 4.82, 14.795], [9.913, 8.703, 16.728]]}, "structure_after_r2SCAN": {"cell_angstrom": [10.5, 10.5, 30.0], "elements": "O O O O O Si Si O O O O O O O Si O O Si O O O Si Si Si Si O O Si O O O Si O Si O O O O O O O Si O O O Si O Si O O Si Si O O Si O Si O O Si Si O O O Si O Si O O Si O Si Hf Hf Hf Hf Hf O O O O Hf O O Hf O Hf Hf Hf O O O O Hf O Hf O O O O O O O O O O O O O O O Hf Hf O Hf O Hf O O O Hf O Hf O O O O Hf O Hf O Hf Hf Hf O O O O O O O O O Hf O Th O O Th Th Ba Th O O O Ba O O O O O Ba Ba O", "tags": "11101111001111100001111010001011000001101101100001000001001011000110000121212121212221212211122211122221221121121221221211112211111121221221221111111111111111111111", "positions_angstrom": [[3.48, 8.876, 12.956], [1.962, 8.086, 10.859], [2.188, 4.402, 10.085], [6.349, 4.383, 5.874], [6.947, 8.975, 9.382], [4.041, 7.271, 12.897], [2.829, 3.022, 10.641], [4.669, 7.17, 11.344], [3.03, 7.819, 6.226], [0.044, 4.913, 8.604], [0.101, 0.339, 9.99], [6.127, 5.024, 11.675], [7.965, 10.134, 11.627], [3.891, 3.604, 11.709], [2.452, 9.363, 11.849], [4.617, 9.996, 6.395], [5.6, 1.878, 5.88], [1.66, 4.864, 8.661], [2.139, 3.711, 7.628], [2.735, 6.404, 13.191], [7.41, 7.451, 11.478], [5.55, 3.486, 11.715], [2.475, 8.958, 9.517], [7.954, 4.515, 6.138], [6.11, 6.514, 11.005], [3.749, 8.804, 8.575], [10.024, 2.492, 7.56], [2.183, 3.877, 6.008], [5.996, 2.73, 10.334], [4.959, 3.397, 7.954], [1.158, 10.216, 12.393], [9.457, 3.34, 11.678], [3.728, 3.622, 5.578], [8.817, 10.15, 6.274], [9.662, 0.844, 5.543], [1.021, 2.878, 5.412], [1.15, 9.013, 8.573], [10.525, 4.434, 12.121], [6.327, 6.442, 9.386], [2.187, 6.271, 8.066], [8.102, 3.387, 12.51], [8.412, 2.0, 16.318], [5.723, 0.973, 8.353], [9.408, 8.527, 10.078], [2.952, 10.188, 10.522], [6.803, 7.678, 8.425], [1.872, 5.429, 5.599], [10.202, 9.527, 9.057], [5.679, 7.827, 7.256], [2.259, 1.262, 19.651], [5.149, 3.364, 6.326], [10.038, 2.383, 5.932], [9.385, 9.998, 7.776], [8.171, 4.303, 7.754], [5.798, 0.552, 6.771], [3.578, 2.088, 9.575], [9.48, 3.697, 8.502], [8.848, 3.365, 5.392], [9.903, 1.747, 12.142], [4.233, 8.568, 7.061], [7.889, 8.856, 10.722], [9.23, 3.223, 10.031], [7.244, 10.468, 6.391], [8.555, 5.945, 5.622], [9.135, 7.288, 6.341], [1.73, 2.092, 11.353], [5.103, 2.264, 9.077], [8.223, 7.359, 7.7], [0.26, 7.228, 6.519], [1.817, 6.752, 6.554], [8.934, 8.699, 5.54], [0.59, 0.927, 11.408], [1.196, 1.197, 24.03], [9.387, 6.82, 16.221], [3.791, 2.947, 22.945], [2.885, 8.293, 20.116], [9.039, 6.447, 22.922], [4.798, 8.084, 19.093], [2.674, 4.696, 22.65], [10.003, 5.837, 18.069], [7.919, 4.698, 22.638], [5.435, 4.805, 20.322], [5.161, 2.951, 24.419], [7.604, 9.941, 24.455], [6.456, 1.195, 24.042], [4.334, 1.878, 18.089], [3.792, 6.449, 22.943], [7.548, 2.178, 19.631], [9.037, 9.947, 22.921], [2.348, 2.944, 24.466], [9.079, 9.926, 20.871], [3.718, 6.271, 20.806], [7.2, 2.369, 15.327], [6.456, 4.697, 24.039], [10.406, 2.946, 24.397], [1.2, 4.694, 24.032], [4.721, 8.276, 15.959], [2.289, 5.058, 18.036], [4.234, 4.648, 15.802], [5.201, 1.203, 22.46], [5.201, 8.197, 22.458], [7.605, 6.447, 24.453], [2.346, 6.447, 24.459], [7.587, 6.212, 17.048], [7.92, 8.196, 22.634], [10.448, 1.2, 22.44], [9.154, 2.388, 20.713], [10.325, 0.275, 18.494], [10.449, 8.201, 22.442], [5.367, 6.999, 13.776], [7.942, 1.413, 17.767], [6.457, 8.194, 24.037], [0.468, 4.186, 17.238], [7.604, 2.948, 24.455], [1.2, 8.198, 24.03], [8.273, 7.176, 14.554], [3.789, 9.95, 22.942], [5.16, 9.95, 24.414], [0.266, 5.55, 15.504], [2.345, 9.947, 24.463], [8.164, 5.978, 18.977], [9.207, 6.507, 20.795], [4.3, 1.428, 20.046], [9.375, 3.262, 16.498], [10.407, 6.448, 24.396], [5.16, 6.448, 24.418], [3.52, 3.307, 20.765], [10.152, 8.252, 20.304], [4.02, 9.928, 20.817], [8.907, 9.847, 17.303], [6.582, 6.481, 20.226], [3.646, 3.608, 17.333], [9.037, 2.948, 22.922], [0.387, 0.995, 20.228], [2.673, 1.199, 22.647], [10.448, 4.695, 22.444], [1.236, 9.558, 20.495], [2.675, 8.2, 22.649], [5.199, 4.702, 22.459], [5.867, 2.82, 20.496], [10.404, 9.953, 24.396], [7.92, 1.196, 22.644], [0.537, 3.347, 19.104], [6.486, 8.363, 14.98], [1.292, 6.978, 20.249], [7.56, 1.182, 13.358], [7.448, 4.165, 19.2], [5.762, 2.607, 13.021], [1.633, 4.796, 20.362], [6.449, 8.829, 20.313], [10.385, 6.84, 12.667], [3.976, 6.889, 17.322], [6.419, 9.981, 13.971], [1.938, 2.952, 16.413], [9.123, 0.69, 15.624], [2.075, 0.189, 17.155], [8.57, 8.288, 18.89], [2.444, 8.31, 18.178], [4.786, 4.918, 18.471], [6.31, 0.449, 19.754], [7.269, 9.074, 16.634], [2.184, 4.104, 13.974], [6.703, 4.784, 14.695], [10.193, 8.615, 16.457]]}, "run_times": ["melt and quench of 2 cells with the learned potential PET-MAD, 64 runs (164 atoms): 2,105 to 6,146 s each on 4 vCPUs (AMD EPYC, Intel Xeon).", "r²SCAN relaxation, 128 runs (164 atoms): 163 to 2,644 s each on 16 vCPUs (AMD EPYC, Intel Xeon).", "HSE06 single point, 4 runs (164 atoms): 470 to 730 s each on 16 vCPUs (AMD EPYC, Intel Xeon)."]}